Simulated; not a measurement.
{"formula": "MgMoO4", "space_group": "C2/m", "property": "relaxed structure and ground state", "method": {"name": "BLYP", "program": "dft", "in_general": "The crystal is relaxed with density functional theory in a plane-wave PAW code, using BLYP, a GGA functional, with spin. DFT starts from a learned potential's guess (PET-MAD or PET-OMat) where that lies near the starting structure, and from the starting structure too where the guess goes far. A few collinear magnetic orders are tried wherever a moment survives, and the relaxation keeps the starting symmetry unless such an order lowers it. All this is at 0 K, for perfectly ordered crystals, without zero-point energy, spin–orbit coupling, a Hubbard U or long-range dispersion forces."}, "structure": {"cell": {"a": 10.482, "b": 9.503, "c": 7.133, "beta": 106.23}, "sites": [["Mg", "4g", 0, 0.1808, 0], ["Mg", "4i", 0.202, 0, 0.3598], ["Mo", "4h", 0, 0.2526, 0.5], ["Mo", "4i", 0.2727, 0, 0.9066], ["O", "4i", 0.1417, 0, 0.0386], ["O", "4i", 0.2057, 0, 0.6491], ["O", "8j", 0.043, 0.154, 0.3063], ["O", "8j", 0.1329, 0.3456, 0.0274], ["O", "8j", 0.1401, 0.3571, 0.6065]], "relaxed_in": "BLYP", "starting_structure": "a measured one from the Crystallography Open Database", "before_relaxation": {"space_group": "C2/m", "cell": {"a": 10.157, "b": 9.246, "c": 7.03, "beta": 105.9}, "sites": [["Mg", "4g", 0, 0.1766, 0], ["Mg", "4i", 0.1986, 0, 0.3593], ["Mo", "4h", 0, 0.2534, 0.5], ["Mo", "4i", 0.2712, 0, 0.9047], ["O", "4i", 0.1393, 0, 0.0383], ["O", "4i", 0.2003, 0, 0.6318], ["O", "8j", 0.0387, 0.1513, 0.3036], ["O", "8j", 0.1309, 0.3482, 0.0225], ["O", "8j", 0.1342, 0.3573, 0.6113]]}}, "values": {"volume_Å3_per_atom": 14.21, "density_g_per_cm3": 3.59, "formation_energy_eV_per_atom": -2.52, "band_gap_eV": 3.63, "least_direct_gap_eV": 3.63, "magnetic_order": "none"}, "measured": ["Measured at 293 K: a = 10.157 Å, b = 9.246 Å, c = 7.030 Å and β = 105.90° (Gemmi et al., Journal of Applied Crystallography, 2015; COD 2300504). The relaxed volume is 7.4% larger. In the measured cell, the relaxed fractional coordinates put every atom within 0.12 Å of its measured place."], "notes_on_the_results": {"notes": ["Relaxed MgMoO₄: space group C2/m, 24 atoms in the primitive cell, 14.21 Å³ per atom, 3.59 g/cm³", "Neighbours: Mg1 and Mg2 have 6 O at 2.05 to 2.24 Å [MgO₆ octahedron, angles 80 to 99°]. Mo1 and Mo2 have 4 O at 1.76 to 1.87 Å [MoO₄ tetrahedron, angles 105 to 118°]. O1 has 1 Mo at 1.87 Å and 3 Mg (1 at 2.20 and 2 at 2.24 Å). O2, O4 and O5 have 1 Mo at 1.76 to 1.77 Å and 1 Mg at 2.05 to 2.10 Å. O3 has 1 Mo at 1.83 Å and 2 Mg at 2.12 and 2.17 Å. The shortest Mg–Mg distance is 3.31 Å and Mg–Mo 3.51 Å.", "Formation energy: −2.520 eV per atom, from hcp Mg (space group P6_3/mmc), bcc Mo (space group Im-3m) and O₂ molecules.", "Magnetism: no moments survive from a start with parallel spins.", "Band gap (BLYP): 3.63 eV, direct, at Γ. The valence bands are as high at the zone-boundary point k = (1, 0, 0), to within 0.01 eV. Here k is in the reciprocal axes of the conventional cell."]}, "run_times": {"this_calculation": ["BLYP single point (24 atoms, 36 k-points, spin-polarised): 14 s on 4 vCPUs (AMD EPYC).", "BLYP single point (24 atoms, 120 k-points): 6 s on 16 vCPUs (AMD EPYC).", "BLYP relaxation (24 atoms, 36 k-points, 7 steps): 6 s on 16 vCPUs (AMD EPYC).", "BLYP single point with band energies (24 atoms, 36 k-points, bands at 62 k-points): 5 s on 16 vCPUs (AMD EPYC).", "BLYP single point with band energies (24 atoms, 36 k-points, bands at 21 k-points): 15 s on 4 vCPUs (AMD EPYC).", "Together these used 6.5 vCPU-minutes."]}}